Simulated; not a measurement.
{"formula": "SmCoO3", "space_group": "Pnma", "property": "band gap", "method": {"name": "HSE06, without phonons or spin–orbit coupling", "program": "our DFT code", "known_error": "In our tests on eight compounds of Cr, Fe, Co or Ni without moments, HSE06's gap was always wider than the measured one, by 0.5 to 2.3 eV, about as much as it lay above plain r²SCAN's."}, "notes": ["If this gap lies between the filled and the empty d levels of Co, HSE06 may overstate it, since in pyrite it sets such levels over 1 eV farther apart than GW does (Zhang and Jiang, 2021, Front. Chem. 9, 747972).", "HSE06's band edges were sought on its k-mesh, at points where the ground state's bands lie at or near their edges, and where its own levels pointed to a narrower gap. So a place that symmetry doesn't fix is usually taken from those bands, and is only rough.", "Real 4f levels can lie within the gap, and absorb light below it.", "Coordinates of k are in the reciprocal axes of the conventional cell.", "The remaining notes are on the crystal's structure and ground state.", "Sm is calculated as trivalent, with its 4f electrons held in the core, so their moment and levels are left out. Its PAW file is pslibrary's, regenerated with an added f projector that was set by agreement with VASP.", "Sm's empty 4f level may really lie below the conduction band, and narrow the gap."], "structure": {"cell": {"a": 5.359, "b": 7.49, "c": 5.271}, "sites": [["Sm", "4c", 0.0505, 0.25, 0.4888], ["Co", "4a", 0, 0, 0], ["O", "4c", 0.4858, 0.25, 0.5797], ["O", "8d", 0.2094, 0.5421, 0.7082]], "relaxed_in": "r²SCAN+U (U = 2.3 eV on Co)", "starting_structure": "a measured one from the Crystallography Open Database"}, "values": {"band_gap_eV": 3.03, "gap_type": "direct", "valence_top_at": "near k = (0, 0.08, 0)", "conduction_bottom_at": "near k = (0, 0.08, 0)", "least_direct_gap_eV": 3.03}, "ground_state": {"method": "r²SCAN+U", "program": "our DFT code", "energy_above_hull_meV_per_atom": 0, "band_gap_eV": 1.79, "magnetic_order_without_4f_moments": "none"}, "run_times": {"this_property": ["Our DFT code, HSE06 single point with band energies (20 atoms, 54 k-points, bands at 10 k-points): 4.6 min on 16 vCPUs (AMD EPYC)."]}}